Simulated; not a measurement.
{"fragment": "NH2", "formula": "H2N", "face": "CoSi₂(110)", "about": "Part of a network of reactions for the thermal atomic layer deposition of CoSi2 on itself. The slab was cut from the crystal at rev-vdW-DF2's lattice (a = 5.349 Å), and is 7.6 Å thick, with its lowest 60% of atoms held and Co and Si outermost. In rev-vdW-DF2 its surface energy is 16% above that of the lowest face that was tried, (111), at chemical potentials midway between those of the film's equilibria with its two neighbouring solids. In rev-vdW-DF2's tests of this slab with Cl, CO and an adatom, a finer k-mesh than the energies' moved an energy of adsorption by up to 0.03 eV (1.8%), a wider cell (where the site was the same) by 0.02 eV (1.3%), and more held layers by 0.03 eV (1.8%), where the percentages are of those energies' mean size.", "method": "Plane-wave PAW DFT. rev-vdW-DF2 made the structures and vibrations, from starts that learned potentials proposed, and r²SCAN+rVV10, optB88-vdW and RPBE are single points on those structures. optB88-vdW is close kin to rev-vdW-DF2, so their agreement shows little, and RPBE has no dispersion, so it binds large fragments too weakly. A star marks what is adsorbed. Each fragment is alone in its cell on a clean face, where a film that grows is crowded and rough. Energies are electronic, with no zero-point energy unless they say so. The slab is Co30Si60, with its lowest 54 atoms held, in a cell of 1.21 nm² by 22.5 Å, with a dipole correction. Its k-mesh is 2×2 shifted for structures and 3×3 shifted for energies, which are extrapolated from a Gaussian smearing of 0.2 eV. Each energy had a search for lower electronic states. rev-vdW-DF2's also tested for a magnet, and the other methods have spin only where it found one. Free molecules and solids were relaxed in rev-vdW-DF2 too, in cells and meshes of their own, and each method has one cutoff for them and the slab. Atoms count as bonded within 1.22 times the sum of their covalent radii plus 0.1 Å, and hollows of different stacking aren't told apart. Wavenumbers are with the slab held still, so by the reduced mass the stretch of a bond to one of its atoms is too low, by up to about half where that atom is much the lighter.", "search": "The learned potential PET-MAD relaxed 32 starts, which were made by docking it at random sites. It then tried 16 changes to the lowest. Another learned potential relaxed 96 more starts. DFT relaxed 2 of the proposed structures.", "known_errors": ["Against 9 binding energies of H, O and small molecules on Ru, Rh and Ir, derived from measurements, the mean absolute error was 0.33 eV (29% of the mean size) in rev-vdW-DF2, 0.49 (43%) in r²SCAN+rVV10, 0.33 (29%) in optB88-vdW and 0.29 (25%) in RPBE. In rev-vdW-DF2, all of them were too strong. RPBE's error is mostly that of NH₃ and two alkanes, which it binds too weakly or not at all. In rev-vdW-DF2, 7 differences between them of over 0.2 eV (0.61 on average) were 25% off, and 100% had the right sign. So rev-vdW-DF2 missed our pass mark (0.2 eV and 25%, with differences under 50% off and 85% right in sign). Trends between faces are barely tested. No measured case had a halogen, a precursor or a large ligand, or was on Mo or a compound.", "A random 75 early fragments were searched again, about three times as hard and from another seed. In rev-vdW-DF2 that found a state over 0.1 eV lower (3% of a mean formation energy) in 6 of them, by at most 0.8 eV. The larger ones among them had had about 50 to 65 starts on PET-MAD, where later ones have 112."], "formation_energy_eV": {"reaction": "NH3(g) → NH2* + 0.5 H2(g)", "rev-vdW-DF2": -1.04, "r²SCAN+rVV10": -1.17, "optB88-vdW": -1.06, "RPBE": -0.58, "range": "0.59 eV, 61% of their mean size (0.13 eV without RPBE)", "signs": "agree"}, "in_rev-vdW-DF2": {"bonded": "N to 2 Si", "bonds_to_the_slab_Å": {"N1–Si(s)": [1.93, 1.93]}, "own_bonds_Å": {"N1–H2": 1.03, "N1–H3": 1.03}, "bader_charge_e": -0.76, "bader_charges_e": {"N1": -1.55, "H2": 0.4, "H3": 0.4}, "work_function_eV": {"clean": 5.09, "with_it": 4.62}, "largest_move_of_a_slab_atom_Å": 0.07, "wavenumbers_cm-1": "142 325 454 577 822 877 1481 3299 3392", "poses_and_their_eV_above_it_on_the_structures_mesh": [["N to 2 Si", 0.0], ["N to 1 Co and 1 Si", 0.03]], "structure_Å": "N1 0.00 0.00 1.26; H2 0.28 -0.79 1.86; H3 -0.28 0.79 1.87; Si(s) -1.33 -0.47 -0.06; Si(s) 1.32 0.47 -0.06"}, "run_times": ["a search for a fragment's poses with the learned potential PET-MAD (93 atoms): 185 s on 16 vCPUs (Intel Xeon).", "relaxations with a learned potential, and not DFT (93 atoms): 6 s on one shared H100.", "rev-vdW-DF2 relaxation of a slab, 3 runs (90 to 93 atoms): 25 to 120 s each on 16 vCPUs (AMD EPYC, Intel Xeon).", "rev-vdW-DF2 single point on a slab, with a search for lower electronic states, 4 runs (90 to 93 atoms): 28 to 2,291 s each on 16 vCPUs (AMD EPYC, Intel Xeon).", "r²SCAN+rVV10 single point on a slab, with a search for lower electronic states, 2 runs (90 to 93 atoms): 206 to 234 s each on 16 vCPUs (AMD EPYC, Intel Xeon).", "optB88-vdW single point on a slab, with a search for lower electronic states, 2 runs (90 to 93 atoms): 46 to 79 s each on 16 vCPUs (AMD EPYC, Intel Xeon).", "RPBE single point on a slab, with a search for lower electronic states, 2 runs (90 to 93 atoms): 29 to 50 s each on 16 vCPUs (AMD EPYC, Intel Xeon).", "rev-vdW-DF2 force constants of an adsorbate by finite differences in the DFT code (93 atoms): 267 s on 16 vCPUs (AMD EPYC)."]}